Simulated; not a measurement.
{"formula": "Cs2Y2SeS3", "space_group": "P3m1", "property": "orbital make-up of the electronic states", "method": {"name": "r²SCAN+rVV10, with Löwdin's projections of the states", "program": "our DFT code", "known_error": "In our tests on 61 crystals, our DFT code and VASP agreed within 0.05 eV on a centre and 1 point on a share nine times in ten, but another choice of orbitals often changes a share by 10 to 60% of itself, and typically moves a centre by 0.1 eV, or by 0.3 for an early metal's d and 0.7 for a metal's p."}, "notes": ["Our DFT code projects the states on free atoms' orbitals, made orthogonal by Löwdin's method, and our own script averages over energy, so counts and shares are approximate.", "A shell's centre is the mean energy of the middle 80% of its filled states, over all its element's atoms, and its marks are the means around their 10% and 90% points. Its count includes its share of the bonds, so a formally empty shell has one too.", "Energies are from the valence-band top, and states are counted down to −17 eV. A shell may have gaps between its marks, so its centre is a mean and needn't be a level. Weight in a distant band can pull a mark far out, and the centre too.", "The shares of the highest filled and the lowest empty state are means over any states that are degenerate with them. Those within 0.3 eV can differ, since a flatter band nearby can outweigh that state.", "The rest of the states lies in shells that aren't named, such as most elements' outer s, or in no orbital, as between the atoms. Most metals' empty p shells aren't projected on, so their neighbours' counts and shares take in part of that weight.", "The empty d shell of Cs isn't projected on, so the other atoms' shares take in part of that weight.", "The d shell of Y is wide enough to take in part of the neighbours' states, so its weight in the filled states can be too high.", "These states are calculated without spin–orbit coupling, which would split Cs 5p and Se 4p.", "The remaining notes are on the crystal's structure and ground state.", "The gap in r²SCAN+rVV10 is typically 20 to 30% too narrow, by our tests."], "values": {"filled_shells": {"Cs 5p": {"electrons_per_atom": 5.9, "centre_eV": -8.23, "lower_mark_eV": -8.8, "upper_mark_eV": -7.9}, "Y 4d": {"electrons_per_atom": 1.7, "centre_eV": null, "lower_mark_eV": null, "upper_mark_eV": -1.2}, "Se 4p": {"electrons_per_atom": 4.9, "centre_eV": -1.29, "lower_mark_eV": -2.5, "upper_mark_eV": -0.5}, "S 3p": {"electrons_per_atom": 5.0, "centre_eV": -1.7, "lower_mark_eV": -2.7, "upper_mark_eV": -0.7}}, "shares_within_0.3_eV_of_the_valence_band_top_percent": {"Se 4p": 64, "S 3p": 29, "Y 4d": 5, "the rest": 2}, "shares_within_0.3_eV_of_the_conduction_band_bottom_percent": {"Y 4d": 63, "S 3p": 4, "Se 4p": 1, "the rest": 31}, "shares_of_the_highest_filled_state_percent": {"Se 4p": 66, "S 3p": 30, "Y 4d": 2, "the rest": 2}, "shares_of_the_lowest_empty_state_percent": {"Y 4d": 63, "S 3p": 3, "Se 4p": 1, "the rest": 33}}, "structure": {"cell": {"a": 4.097, "c": 16.164}, "sites": [["Cs", "1a", 0, 0, 0], ["Cs", "1b", "1/3", "2/3", 0.4927], ["Y", "1c", "2/3", "1/3", 0.2462], ["Y", "1c", "2/3", "1/3", 0.7538], ["Se", "1a", 0, 0, 0.6541], ["S", "1a", 0, 0, 0.336], ["S", "1b", "1/3", "2/3", 0.156], ["S", "1b", "1/3", "2/3", 0.8432]], "relaxed_in": "r²SCAN+rVV10", "starting_structure": "a calculated one from the Open Quantum Materials Database"}, "ground_state": {"method": "r²SCAN+rVV10", "program": "our DFT code", "energy_above_hull_meV_per_atom": 3, "magnetic_order": "none"}, "notes_on_the_results": {"notes": ["Part of Y 4d lies far down, among the s bands, which pull its lower mark down to −11.3 eV, and can pull its centre too, which comes out at −2.90 eV, so neither is given as a value.", "The highest energy at which Cs 5p holds most of the states is −7.72 eV, and the next band begins 4.45 eV above that."]}, "run_times": {"this_property": ["Our DFT code, r²SCAN+rVV10 single point with density of states (8 atoms, 147 k-points, 1,024-point k-mesh for the density of states): 38 s on 16 vCPUs (Intel Xeon)."]}}